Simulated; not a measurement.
{"formula": "CaAu11Ge", "space_group": "C2/m", "property": "electric field gradients and quadrupole couplings", "method": {"name": "r²SCAN", "program": "dft", "known_error": "These runs use's own PAW data, which differ from the ground state's."}, "notes": ["The gradients are for atoms at rest. Vzz is the tensor's principal value of largest size. A coupling is the size of eQVzz/h, for the isotope's tabulated quadrupole moment Q (Stone, IAEA, INDC(NDS)-0833, 2021). A site's number counts its element's sites in the structure's order.", "Spin–orbit coupling is left out, which can move the gradients at and beside Au. In our tests it moved some heavy elements' by next to nothing, and Bi's in Bi₂Se₃ by over half."], "caution": "Some of these results are doubtful; see the notes after them.", "values": {"sites": {"Ca": {"Vzz_1e21_V_per_m2": -0.32, "asymmetry": 0.28, "isotope": "43Ca", "quadrupole_coupling_size_MHz": 0.315, "highest_NQR_line_MHz": 0.067}, "Au1": {"Vzz_1e21_V_per_m2": -15.3, "asymmetry": 0.5, "Vzz_axis": "along b", "isotope": "197Au", "quadrupole_coupling_size_MHz": 202, "highest_NQR_line_MHz": 105}, "Au2": {"Vzz_1e21_V_per_m2": 16.2, "asymmetry": 0.93, "Vzz_axis": "at 65° to its shortest bond (to Au)", "isotope": "197Au", "quadrupole_coupling_size_MHz": 214, "highest_NQR_line_MHz": 122}, "Au3": {"Vzz_1e21_V_per_m2": -14.2, "asymmetry": 0.19, "Vzz_axis": "at 31° to its shortest bond (to Ge)", "isotope": "197Au", "quadrupole_coupling_size_MHz": 188, "highest_NQR_line_MHz": 94.4}, "Au4": {"Vzz_1e21_V_per_m2": -12.1, "asymmetry": 0.49, "Vzz_axis": "at 28° to its shortest bond (to Au)", "isotope": "197Au", "quadrupole_coupling_size_MHz": 161, "highest_NQR_line_MHz": 83.5}, "Ge": {"Vzz_1e21_V_per_m2": -10.6, "asymmetry": 0.19, "isotope": "73Ge", "quadrupole_coupling_size_MHz": 50.0, "highest_NQR_line_MHz": 8.31}}}, "structure": {"cell": {"a": 5.479, "b": 13.406, "c": 7.008, "beta": 106}, "sites": [["Ca", "2a", 0, 0, 0], ["Au", "2c", 0, 0, 0.5], ["Au", "4e", 0.25, 0.25, 0], ["Au", "8j", 0.0698, 0.3948, 0.217], ["Au", "8j", 0.1291, 0.1795, 0.348], ["Ge", "2d", 0, 0.5, 0.5]], "relaxed_in": "r²SCAN", "starting_structure": "a calculated one from the Alexandria database"}, "ground_state": {"method": "r²SCAN", "program": "dft", "energy_above_hull_meV_per_atom": 53, "magnetic_order": "none"}, "notes_on_the_results": {"notes": ["By Löwdin's projections in the DFT code, Au1's d orbitals hold 9.71 electrons, and dxy + dx²−y² − (dxz + dyz)/2 − dz² is −0.01, with z along the axis of Vzz; Au2's d orbitals hold 9.74 electrons, and dxy + dx²−y² − (dxz + dyz)/2 − dz² is −0.02, with z along the axis of Vzz; Au3's d orbitals hold 9.72 electrons, and dxy + dx²−y² − (dxz + dyz)/2 − dz² is +0.06, with z along the axis of Vzz. These counts move charge from anions to cations, so they compare only between sites with like neighbours, and to about 0.03 electron. A positive imbalance makes Vzz more positive, but uneven p orbitals, which aren't counted, often outweigh it.", "The gradient at Au1, Au2, Au3 and Au4 is less sure than the known error says. Those of linear gold(I) were 11 to 38% too small, and those of square-planar gold(III) up to 1.9 mm/s off, most of all where the measured one is near zero.", "At Ca and Ge, a coarser mesh of k-points may change the gradient by up to a quarter, or by 0.04 × 10²¹ V/m² where it is small.", "Where the asymmetry is near 1, Vzz's sign and axis say little."]}, "run_times": {"this_property": ["r²SCAN single point with electric field gradients (13 atoms, 756 k-points): 80 s on 16 vCPUs (Intel Xeon).", "r²SCAN single point with electric field gradients on a coarser k-mesh as a check (13 atoms, 420 k-points): 3.7 min on 4 vCPUs (Intel Xeon).", "r²SCAN single point (13 atoms, 420 k-points): 57 s on 16 vCPUs (Intel Xeon).", "Together these used 51 vCPU-minutes."]}}